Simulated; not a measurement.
{"formula": "Rb3CdBr5", "space_group": "I4/mcm", "property": "relaxed structure and formation energy", "method": {"name": "r²SCAN+rVV10", "program": "dft"}, "notes": ["A learned potential took the relaxation's first steps, and DFT finished it. No distortion of lower symmetry was looked for, except any that an order of spins or orbitals brings, so the crystal may be unstable against one.", "The hull is built from a list of measured and predicted phases of these elements, in the same method. Most of those were relaxed by a learned potential and then loosely by DFT, which in a few left the potential's cell as it was.", "A label such as Rb1 counts that element's sites, in the structure's order.", "The formation energy is relative to bcc Rb, hcp Cd and solid Br₂.", "Our list of phases has no other structure of this formula, so none was compared.", "The gap of a halide in r²SCAN+rVV10 is typically 25 to 35% too narrow, by our tests."], "structure": {"cell": {"a": 8.978, "c": 15.648}, "sites": [["Rb", "4a", 0, 0, 0.25], ["Rb", "8h", 0.1513, 0.6513, 0], ["Cd", "4b", 0, 0.5, 0.25], ["Br", "4c", 0, 0, 0], ["Br", "16l", 0.1594, 0.6594, 0.3528]], "relaxed_in": "r²SCAN+rVV10", "before_relaxation": {"source": "a calculated one from the Alexandria database", "space_group": "I4/mcm", "cell": {"a": 9.395, "c": 15.993}, "sites": [["Rb", "4a", 0, 0, 0.25], ["Rb", "8h", 0.1593, 0.6593, 0], ["Cd", "4b", 0, 0.5, 0.25], ["Br", "4c", 0, 0, 0], ["Br", "16l", 0.1534, 0.6534, 0.3527]]}}, "values": {"formation_energy_eV_per_atom": -1.676, "energy_above_hull_meV_per_atom": 28, "cohesive_energy_eV_per_atom": 2.92, "band_gap_eV": 3.42, "gap_is_direct": false, "least_direct_gap_eV": 3.52, "density_g_per_cm3": 4.05, "volume_Å3_per_atom": 35.04, "magnetic_order": "none", "dimensions_of_bonding": 3, "is_polar": false, "nearest_neighbours_Å": {"Cd–Br": 2.59, "Rb–Br": 3.33}, "neighbours": {"Rb1": "10 Br (8 at 3.74 and 2 at 3.91 Å)", "Rb2": "8 Br (2 at 3.33, 2 at 3.41 and 4 at 3.62 Å)", "Cd": "4 Br at 2.59 Å [CdBr₄ tetrahedron, angles 103 to 113°]", "Br1": "6 Rb (4 at 3.41 and 2 at 3.91 Å)", "Br2": "1 Cd at 2.59 Å and 5 Rb (1 at 3.33, 2 at 3.62 and 2 at 3.74 Å)"}, "shortest_distances_of_other_pairs_Å": {"Rb–Rb": 3.84}, "lowest_mixture_of_other_formulas": [{"formula": "Rb4CdBr6", "space_group": "R-3c", "share_of_atoms": 0.815, "formation_energy_eV_per_atom": -1.758, "structure_is_from": "the Materials Project"}, {"formula": "RbCdBr3", "space_group": "Pnma", "share_of_atoms": 0.185, "formation_energy_eV_per_atom": -1.463, "structure_is_from": "the Materials Project"}], "energy_above_that_mixture_meV_per_atom": 28}, "notes_on_the_results": {"notes": ["The relaxed crystal is itself among the listed phases, one built by analogy with a form of Cs₃CdBr₅.", "No moments survive from a start with parallel spins.", "The band gap is indirect, from the zone-boundary point k = (0, 0, 1) to Γ. The least direct gap lies at Γ. Here k is in the reciprocal axes of the conventional cell."], "on_the_method": {"known_error": "On compounds with a large volume per atom in our tests, it missed measured formation enthalpies by 0.06 eV per atom and volumes by 1.7% on average. Its competing phases and elements may have used any of our builds. Put on one zero, their energies agreed within 0.13 meV per atom in nine of ten, but about one magnetic run in fifty ended in another state."}}, "run_times": {"relaxation_and_ground_state": ["The learned potential PET-MAD, first guess at the structure, which DFT may not use (18 atoms): 13 s on 4 vCPUs (AMD EPYC).", "r²SCAN+rVV10 single point (18 atoms, 16 k-points, spin-polarised): 22 s on 4 vCPUs (Intel Xeon).", "r²SCAN+rVV10 relaxation, 2 runs (18 atoms): 11 s (16 k-points, 6 steps) and 13 s (75 k-points, 2 steps) on 16 vCPUs (Intel Xeon).", "r²SCAN+rVV10 single point with band energies, 2 runs (18 atoms, 16 k-points): 9 s (bands at 12 k-points) and 20 s (bands at 38 k-points) on 16 vCPUs (Intel Xeon).", "r²SCAN+rVV10 single point with band energies (18 atoms, 16 k-points, bands at 6 k-points): 16 s on 4 vCPUs (Intel Xeon).", "Together these used 18 vCPU-minutes."]}}